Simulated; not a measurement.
{"formula": "Sr3Al3Ge2SbO14", "space_group": "P321", "property": "point defect", "of": {"defect": "Sb vacancy"}, "method": {"name": "r²SCAN supercell at one k-point, searched from several starting structures in PBEsol, corrected for its size, and set against HSE06's band edges", "program": "VASP 6.6.1, with our DFT code for the band edges and the permittivity, and pydefect 0.10.1 for the correction", "known_error": "This sort of defect wasn't checked systematically, but donors' levels deeper than 0.1 eV were 0.4 eV from measured ones on average, and anion vacancies' 0.6 eV, and localised holes were up to 0.8 eV too deep; formation energies were 0.5 eV off for Schottky and Frenkel pairs, nearly all in halides, and a like calculation of neutral oxygen vacancies was 0.8 eV off."}, "notes": ["Charges from +3 to −5 were calculated, in a supercell of 69 atoms whose images lie 9.7 Å apart. There, at one mean-value k-point, away from Γ, VASP relaxed 69 defect structures with PBEsol, and then, with r²SCAN, the best at each charge that the defect held. A relaxation stops, often at its first step in the second functional, once it is predicted to gain under 4 meV more in the first or 8 meV in the second, and that gain is counted. One that runs out of steps may have up to 50 meV left. The size correction (after Kumagai and Oba) uses a static permittivity of 9.5 to 12.5 by axis.", "The remaining notes are on the crystal's structure and ground state.", "The gap in r²SCAN is typically 20 to 30% too narrow, by our tests."], "caution": "Some of these results are doubtful; see the notes after them.", "values": {"host_band_gap_eV": 5.47, "stable_charges": [3, 2, 1, 0, -1, -4, -5], "further_charges_may_be_stable": true, "transition_levels": [{"charges": "+3/+2", "above_valence_band_eV": 0.22, "below_conduction_band_eV": 5.25}, {"charges": "+2/+1", "above_valence_band_eV": 1.22, "below_conduction_band_eV": 4.25}, {"charges": "+1/0", "above_valence_band_eV": 1.62, "below_conduction_band_eV": 3.85}, {"charges": "0/-1", "above_valence_band_eV": 1.9, "below_conduction_band_eV": 3.57}, {"charges": "-1/-4", "above_valence_band_eV": null, "below_conduction_band_eV": null}, {"charges": "-4/-5", "above_valence_band_eV": 4.28, "below_conduction_band_eV": 1.19, "kind": "hole localised at the defect"}], "formation_energy_with_fermi_level_at_valence_band_top_eV": {"+3": 4.64, "+2": 4.86, "+1": 6.08, "0": 7.7, "-1": 9.6, "-2": 12.45, "-3": 15.54, "-4": 18.11, "-5": 22.39}, "formation_energy_with_fermi_level_in_mid_gap_eV": 6.86, "growth_for_these_energies": {"favours_the_defect": "most", "chemical_potentials_from_elements_at_0_K_eV": {"Sb": -3.73}, "in_equilibrium_with": ["O₂ gas at 1000 K and 1 bar", "solid SrAl₁₂O₁₉ from the Materials Project", "solid Sr₂Al₂GeO₇ (structure by analogy)", "solid Sr₃Al₂Ge₄O₁₄ from our own calculations"]}, "opposite_growth": {"chemical_potentials_from_elements_at_0_K_eV": {"Sb": 0.0}, "in_equilibrium_with": ["elemental Sb"], "adds_to_formation_energy_eV": 3.72}, "unpaired_electrons": {"+3": 0, "+2": 1, "+1": 0, "0": 1, "-1": 0, "-4": 1, "-5": 0}, "capture_of_a_carrier": {"charge_before": -2, "captures": "hole", "zero_phonon_line_eV": 2.85, "relaxation_energy_eV": 1.83, "mean_phonon_energy_meV": null, "huang_rhys_factor": null, "classical_barrier_to_nonradiative_capture_eV": null, "emission_peak_if_radiative_eV": 1.02, "emission_width_at_300_K_eV": 0.74}}, "structure": {"cell": {"a": 8.311, "c": 5.051}, "sites": [["Sr", "3e", 0.4259, 0, 0], ["Al", "3f", 0.7512, 0, 0.5], ["Ge", "2d", "1/3", "2/3", 0.4771], ["Sb", "1a", 0, 0, 0], ["O", "2d", "1/3", "2/3", 0.8167], ["O", "6g", 0.0968, 0.2195, 0.7633], ["O", "6g", 0.1586, 0.6998, 0.334]], "relaxed_in": "r²SCAN", "starting_structure": "a calculated one from the Materials Cloud three-dimensional crystals database, as copied in the data set Massive Atomic Diversity"}, "ground_state": {"method": "r²SCAN", "program": "our DFT code", "energy_above_hull_meV_per_atom": 0, "magnetic_order": "none"}, "notes_on_the_results": {"notes": ["Aligned by the mean electrostatic potential, HSE06's valence-band top lies 0.83 eV below r²SCAN's, and its conduction-band bottom 0.30 eV above r²SCAN's, whose gap is 4.34 eV with the supercell's settings. These values leave out spin–orbit coupling, which hardly changes the ground state's gap. Unless it is said below, a deep level stays put while those edges move, so its depth changes by that edge's shift.", "The level (−1/−4) isn't settled, since if the localised hole comes out too deep, it comes out too near the valence band. The crossing (−1/−5) doesn't depend on that, and lies 3.20 eV above the valence-band top. At the level (−4/−5) the hole is localised on a single O (one with 2 Al and 1 Sr neighbours). Its energy is taken from the orbital that it empties, in the distorted cell with that orbital filled, since r²SCAN would spread it out, and moves with the valence-band top from r²SCAN to HSE06.", "At a charge of −5, its 6 nearest O (at first 1.98 Å away) move about 0.4 Å outwards. At a charge of −1, one O atom nearby moves 1.9 Å, into the empty site, and then has 2 O at 1.45 to 1.48 Å. At a charge of 0, with one unpaired electron and 90% of the atoms' spin on two O, one O atom nearby moves 1.9 Å, into the empty site, and then has 2 O at 1.44 to 1.48 Å, while one other O atom moves 0.9 Å. At a charge of +1, one O atom nearby moves 1.9 Å, into the empty site, and then has 2 O at 1.44 to 1.48 Å, while one other O atom moves 1.1 Å, and 5 atoms have between them formed 3 O–O bonds of 1.44 to 1.51 Å. At a charge of +2, with one unpaired electron and 74% of the atoms' spin on two O, one O atom nearby moves 2.1 Å, into the empty site, and then has 2 O at 1.40 to 1.46 Å, while one other O atom moves 1.1 Å, and 5 atoms have between them formed 3 O–O bonds of 1.40 to 1.50 Å. At a charge of −4 the defect has the localised hole. 78% of its orbital is on one O, with 10% on another O nearby. The first O's 2 bonds to Al, of 1.76 to 1.89 Å, lengthen by between 0.05 and 0.22 Å, and its bond to Sr, of 2.46 Å, lengthens by 0.20 Å. The O moves 0.18 Å relative to those neighbours.", "At a charge of −2 the defect can capture a hole from the valence-band top, which frees 2.85 eV. The atoms then rearrange, by 13.5 amu^½ Å in mass-weighted distance, and give 1.83 eV to phonons, so the emission peaks at 1.02 eV. Of that relaxation, 0.38 eV is the correction for the cell's size, mostly for the ions' polarisation beyond it. The motion and its forces are only those within the cell. An atom moves by 1.5 Å or more, so that distance is too long if a like site lies nearer. By the forces that set off that motion, the phonons' mean energy is 19 meV, and so the Huang–Rhys factor is 95. That makes the band 0.44 eV wide at half its height in the cold, and 0.74 eV at 300 K. The two states' parabolas cross 0.14 eV up, which is the classical barrier to capture without light. Any error in HSE06's gap passes into these energies. This capture is at the level (−1/−2), 2.85 eV above the valence-band top and 2.62 eV below the conduction-band bottom. That isn't among the levels above, since the state at a charge of −2 misses being stable by 0.01 eV where it comes nearest. In that state, with one unpaired electron and 89% of the atoms' spin on two O, its 6 nearest O (at first 1.98 Å away) move by up to 0.5 Å outwards and 0.2 Å inwards, and two O have formed a bond of 1.52 Å. One pair of parabolas doesn't describe so long a move, so the phonons' energy, the Huang–Rhys factor and the barrier can't be trusted. The hole is taken from its band's edge, though by this method it first traps itself in this crystal, by 0.85 eV, which would lower the zero-phonon line by as much. In our tests in GaN, this method's emission peaks were 0.15 to 0.9 eV too low.", "At a charge of −3 at least one starting structure didn't settle, or rearranged the whole cell, and is left out. At a charge of −3 or above, the vacancy's holes can bond the anions around it in many ways. So further starting structures brought those anions together, or moved one towards the empty site. The most promising new structures, if any, were also relaxed in r²SCAN, and count where it finds them clearly lower. A still lower one isn't ruled out. That near the valence-band top, and at so high a charge, (+3/+2) may not lie in the gap at all, given the error of the correction for the cell's size. At a charge of −5 the correction for the cell's size is 6.1 eV. It takes the charge as a point, and hasn't been tested here at so high a charge, so what rests on that state is less sure than usual.", "By this method a hole also traps itself in the perfect crystal, by 0.85 eV, so no more than the rest of its depth binds it to the defect.", "These numbers aren't settled, and are only for information. Counted from the valence-band top, the runs put the level (−1/−4) at 2.84 eV.", "O₂ is taken as no richer than at 1000 K and 1 bar, and all else is at 0 K. With the Fermi level less than 0.99 eV below the conduction-band bottom its energy is below zero, so it would form until it had pushed the Fermi level back.", "The size correction reaches 6.1 eV, so the energy at a charge of −3 and −5 is less sure. The level (+3/+2) lies inside r²SCAN's own valence band, and would leave the gap if it moved with that edge to HSE06's. By this method, the last hole at a charge of +3 is bound hardly more deeply, if at all, than one that traps itself in the perfect crystal, which gains 0.85 eV with its self-interaction avoided. So it may belong or pass to the host, and that charge may not be stable. Its structure at a charge of +3 isn't described here, and may differ by bonds that are broken or made. Only the nearest neighbours are listed, so longer bonds may be left out. HSE06 often makes so wide a gap too narrow, by a few tenths of an eV or, in the widest, by over 2 eV, so levels may lie further from one edge or both than is given, and one just inside the true gap may be missed. The edges' error also passes into the formation energies of charged states, and of those with a shallow or localised carrier."]}, "run_times": {"this_property": ["Our DFT code, r²SCAN single point (23 atoms, 36 k-points): 21 s on 4 vCPUs (Intel Xeon Platinum 8259CL).", "Our DFT code, HSE06 single point with band energies (23 atoms, 36 k-points, bands at 2 k-points): 74 s on 16 vCPUs (AMD EPYC).", "Our DFT code, r²SCAN single point with band energies (23 atoms, 72 k-points, bands at 4 k-points): 18 s on 4 vCPUs (AMD EPYC).", "Our DFT code, r²SCAN DFPT Γ-point phonons, permittivity and Born charges with their ground state (23 atoms, 36 k-points, further k-points of its own for the field's response): 71 s on 16 vCPUs (AMD EPYC).", "pydefect, finite-size charge corrections, 92 runs: 2 to 5 s each on 4 vCPUs, summing to 4.2 min.", "Its runs, timed or not, include those on the perfect crystal, and any on an element, but not those behind its hull of competing phases."]}}